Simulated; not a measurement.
{"formula": "DyCuAl", "space_group": "P-62m", "property": "phonon-limited electrical resistivity", "method": {"name": "Harmonic phonons and their coupling to the electrons by linear response in r²SCAN, without spin–orbit coupling, and then the Boltzmann equation, whose result our own script scales to the converged plasma energy", "program": "our DFT code", "known_error": "In our tests it gave 0.35 to 1.6 times the measured resistivities of 37 compounds, and typically 0.85 times, but no crystal in those tests has 4f moments."}, "notes": ["The mesh of phonons stands for a supercell 12 Å wide. The electrons' smearing of 0.4 eV, with which the phonons were calculated, can hide a weak charge-density wave. For the sums over the Fermi surface, the phonons and their coupling were interpolated onto a much denser mesh.", "The resistivity that is given without an axis is the inverse of the conductivity's mean over directions, the mean free path is a mean too, and the plasma energy a root mean square.", "The 4f moments of Dy, which would scatter the carriers too, are left out.", "In our tests on 20 superconductors, λ in r²SCAN was typically 1.5 times the value inferred from experiment.", "The remaining notes are on the crystal's structure and ground state.", "Dy is calculated as trivalent, with its 4f electrons held in the core, so their moment and levels are left out. Its PAW file is pslibrary's, regenerated with an added f projector that was set by agreement with VASP."], "caution": "Some of these results are doubtful; see the notes after them.", "values": {"resistivity_300K_microohm_cm": 37, "resistivity_by_axis_300K_microohm_cm": {"a": 42, "c": 29}, "resistivity_rise_300K_percent_per_K": 0.36, "resistivity_77K_microohm_cm": 6.4, "resistivity_of_8nm_wire_along_best_of_three_axes_300K_microohm_cm": 36, "current_weighted_mean_free_path_300K_nm": 4.7, "drude_lifetime_300K_fs": 9.1, "electronic_thermal_conductivity_by_wiedemann_franz_300K_W_per_m_K": 20, "plasma_energy_eV": 3.8, "plasma_energy_by_axis_eV": {"a": 3.5, "c": 4.3}, "root_mean_square_fermi_speed_1e6_m_per_s": 0.42, "states_of_both_spins_at_fermi_level_per_eV_per_atom": 0.61, "electron_phonon_coupling_lambda": 0.44, "transport_electron_phonon_coupling": 0.47, "phonon_energy_below_which_half_of_the_transport_coupling_lies_meV": 12, "phonon_energy_below_which_half_of_the_resistivity_at_77K_lies_meV": 11}, "structure": {"cell": {"a": 7.006, "c": 3.978}, "sites": [["Dy", "3f", 0.4156, 0, 0], ["Cu", "1a", 0, 0, 0], ["Cu", "2d", "1/3", "2/3", 0.5], ["Al", "3g", 0.7664, 0, 0.5]], "relaxed_in": "r²SCAN", "starting_structure": "a calculated one from the Materials Project"}, "ground_state": {"method": "r²SCAN", "program": "our DFT code", "energy_above_hull_meV_per_atom": 0, "magnetic_order_without_4f_moments": "none"}, "notes_on_the_results": {"notes": ["In μΩ cm, the resistivity is 1207 times the transport coupling, λ_tr, over the square of the plasma energy in eV, times 0.96 for how fully 300 K excites the phonons, and times 0.99 for the rest: the current favours the states that scatter least, and the bands change within kT of the Fermi level. The rise with temperature and the value at 77 K are by Ziman's formula, which at 77 K lay 10 to 80% above the full Boltzmann equation in our tests.", "The wire is a square one along c, the best of three directions at right angles, whose walls scatter every electron diffusely. Wires in other directions may differ: in our two tests on cubic metals, they gave up to 7% more in NiAl, and about twice as much in ReO₃.", "The mean free path isn't scaled to the converged plasma energy, and its convergence with the mesh for the Fermi surface wasn't checked. With an eighth of the points on the mesh for the Fermi surface, the resistivity comes out within 1%, and the wire's differs by under 1%. The full mesh's density of states is within 3% of the converged one. The phonons' own mesh wasn't refined. At q = (0, 0, 0.5) and q = (0.5, 0, 0.5) in the reciprocal axes of the cell that is given, where a distortion would double the primitive cell, the phonons are merely interpolated, so an instability there could be missed.", "The remaining notes are on the crystal's structure and ground state.", "Learned potentials relaxed some other structures of this formula and put them higher, and DFT didn't calculate them, so one may still be lower."]}, "run_times": {"this_property": ["Our DFT code, r²SCAN single point, 2 runs (9 atoms): 9 s (96 k-points) and 14 s (588 k-points) on 4 vCPUs (Intel Xeon).", "Our DFT code, r²SCAN relaxation (9 atoms, 270 k-points, 6 steps): 22 s on 4 vCPUs (Intel Xeon).", "Our DFT code, r²SCAN DFPT electron–phonon coupling with its ground state, Boltzmann resistivity and Eliashberg equations (9 atoms, 324 k-points, 12-point q-mesh, 6,144-point fine k- and q-mesh): 7.5 min on 60 vCPUs (Intel Xeon).", "Together these used 7.5 vCPU-hours."]}}